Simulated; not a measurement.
{"formula": "CsAgOsCl6", "space_group": "C2", "property": "effective masses", "method": {"name": "r²SCAN+rVV10 without spin–orbit coupling or phonons, as the bare bands' conductivity masses, averaged over each edge's carriers at 300 K", "program": "The DFT code and BoltzTraP2 26.3.1"}, "notes": ["A carrier's mass is the harmonic mean over directions.", "The distance to the next band is the least at one k-point, among the states within 0.1 eV of the edge.", "Spin–orbit coupling on its heavy atoms can change the masses markedly.", "The moments are held in their order, which a real crystal may have lost at 300 K. Another order, even of nearly the same energy, can halve or double a heavy mass.", "Values are capped at 50 mₑ. A heavier mass is only rough, and the interpolation's noise can make it far too light.", "The magnetic cell is 4 times as large as the crystal's primitive cell. That folds the bands, so the next band can be the same one, brought from another wavevector.", "The remaining notes are on the crystal's structure and ground state.", "Without a U, the gap in r²SCAN+rVV10 of a compound with moments on an open d shell can be several times too narrow.", "The magnetic orders were compared without spin–orbit coupling, which is strong on Os, and can change which is lowest.", "r²SCAN+rVV10 can choose the wrong magnetic order, or give one to a crystal that really has none."], "caution": "Some of these results are doubtful; see the notes after them.", "structure": {"cell": {"a": 7.003, "b": 10.964, "c": 7.388, "beta": 92.65}, "sites": [["Cs", "2a", 0, 0, 0], ["Ag", "2b", 0, 0.6971, 0.5], ["Os", "2b", 0, 0.3334, 0.5], ["Cl", "4c", 0.1516, 0.4866, 0.6701], ["Cl", "4c", 0.1681, 0.1877, 0.6734], ["Cl", "4c", 0.2466, 0.3258, 0.294]], "relaxed_in": "r²SCAN+rVV10", "starting_structure": "a calculated one from the Alexandria database"}, "values": {"electron_mass_mₑ": "over 50", "electron_masses_by_direction_mₑ": {"normal to the bc plane": 32, "along c": "over 50", "along b": "over 50"}, "electron_density_of_states_mass_mₑ": 18, "effective_density_of_conduction_states_at_300_K_per_cm3": 2e+21, "distance_to_the_next_conduction_band_of_its_spin_eV": 0.0, "hole_mass_mₑ": 4.6, "hole_masses_by_direction_mₑ": {"along a": 1.5, "along b": "over 50", "normal to the ab plane": "over 50"}, "hole_density_of_states_mass_mₑ": 6.9, "effective_density_of_valence_states_at_300_K_per_cm3": 4.6e+20, "distance_to_the_next_valence_band_of_its_spin_eV": 0.02}, "ground_state": {"method": "r²SCAN+rVV10", "program": "dft", "energy_above_hull_meV_per_atom": 81, "magnetic_order": "antiferromagnetic"}, "notes_on_the_results": {"notes": ["Electrons: 32.1 mₑ normal to the bc plane, 120 along c and 330 along b, with a harmonic mean of 71. Their density-of-states mass, with all bands and valleys, is 18.5 mₑ. At the edge's own wavevector, the next band of its spin lies 0.02 eV higher. Among the states within 0.1 eV of the edge, that vertical distance falls to zero.", "Holes: 1.53 mₑ along a, 400 along b and 7000 normal to the ab plane, with a harmonic mean of 4.58. Their density-of-states mass, with all bands and valleys, is 6.93 mₑ. At the edge's own wavevector, the next band of its spin lies 0.02 eV lower. Among the states within 0.1 eV of the edge, that vertical distance is no smaller.", "The gap of these bands, 0.45 eV, is well under HSE06's, 1.58, so their edges may be other states than the real ones, or have other shapes.", "The remaining notes are on the crystal's structure and ground state.", "The crystal's relaxation began in space group P312 with 9 atoms in the primitive cell, and didn't keep that symmetry.", "The pattern of the opposed spins is in doubt, since the order that was lowest in rougher runs seems to lack a change of structure by which the ground state gained.", "Against the structure on which the magnetic orders were first compared, the lowest one's relaxation strains the crystal by up to 5.7% and shifts atoms by up to 0.31 Å."], "on_the_method": {"known_error": "We have no test on magnets or on bands as narrow as its electrons' and holes', whose masses depend strongly on the functional, and whose real carriers often hop as small polarons."}}, "run_times": {"this_property": ["r²SCAN+rVV10 single point with band energies, 7 runs (36 atoms, 48 k-points, spin-polarised): from 2.0 min (bands at 1 k-point) to 18 min (bands at 160 k-points) on 16 vCPUs (Intel Xeon), summing to 75 min.", "BoltzTraP2, band interpolation and Boltzmann transport (36 atoms, 16 bands, 101 irreducible k-points): 3 s on 4 vCPUs (AMD EPYC).", "Together these used 20 vCPU-hours."]}}